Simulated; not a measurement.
{"formula": "Ca2MgPtO6", "space_group": "C2/m", "property": "Bader charges", "method": {"name": "r²SCAN, with Bader's analysis of the density", "program": "our DFT code", "known_error": "In our tests on over 100 crystals, our DFT code's and VASP's mean charges of an element differed by 0.01 e in the median, and by about 0.3 e at most, in perchlorates, where our DFT code's match a calculation with all the electrons."}, "notes": ["A Bader charge is not an oxidation state: in a salt it's usually smaller, and in an alloy it also counts how the atoms share the space.", "Our own script averages the atoms' charges, and gives any maximum of the density on a bond between two like atoms of a non-metal or metalloid to those atoms.", "Electrons between the atoms, as in an electride, count as an atom's unless the density has a maximum there.", "The values leave out spin–orbit coupling.", "The remaining notes are on the crystal's structure and ground state.", "Without a U, r²SCAN can turn an insulating oxide or halide with moments into a metal.", "The magnetic orders were compared without spin–orbit coupling, which is strong on Pt, and can change which is lowest.", "r²SCAN can give a metal moments that are too large, or that the real one lacks, and can choose the wrong order."], "caution": "The crystal's structure or ground state is in some doubt; see the notes after the results.", "values": {"mean_charges_e": {"Ca": 1.62, "Mg": 1.76, "Pt": 1.97, "O": -1.16}, "mean_basin_volumes_Å3": {"Ca": 11.8, "Mg": 4.4, "Pt": 10.9, "O": 12.8}}, "structure": {"cell": {"a": 9.417, "b": 5.463, "c": 5.516, "beta": 125.28}, "sites": [["Ca", "4i", 0.2494, 0, 0.7326], ["Mg", "2a", 0, 0, 0], ["Pt", "2d", 0, 0.5, 0.5], ["O", "4i", 0.258, 0, 0.1605], ["O", "8j", 0.0541, 0.2531, 0.3113]], "relaxed_in": "r²SCAN", "starting_structure": "a calculated one from the Alexandria database"}, "ground_state": {"method": "r²SCAN", "program": "our DFT code", "energy_above_hull_meV_per_atom": 73, "magnetic_order": "ferromagnetic"}, "notes_on_the_results": {"notes": ["The remaining notes are on the crystal's structure and ground state.", "The crystal's relaxation began in space group R-3 with 10 atoms in the primitive cell, and didn't keep that symmetry.", "By the formula's charges, its Pt has four 5d electrons, and in an octahedron spin–orbit coupling usually leaves such an ion with no moment (J = 0). So the real crystal may well have no moments on Pt, and no order of them. In our tests K₂OsBr₆ and Ba₂YIrO₆ kept their moments even with the coupling, though both are really non-magnetic (Warzanowski et al., doi:10.1103/PhysRevB.108.125120, 2023; and Hammerath et al., arXiv:1707.06027, 2017).", "Spin–orbit coupling takes the ground state's largest spin moment from 0.58 to 0.36 μB."]}, "run_times": {"this_property": ["Our DFT code, r²SCAN single point with Bader charges (20 atoms, 512 k-points, spin-polarised): 59 s on 16 vCPUs (AMD EPYC)."]}}